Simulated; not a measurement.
{"formula": "Pd5ZnSe", "space_group": "P4/mmm", "property": "surface energy and work function", "of": {"face": "(1 0 0)", "termination": "half a plane of Pd2Zn, with Pd3Se at 1.98 Å beneath it as cut"}, "method": {"name": "r²SCAN on a slab", "program": "dft", "known_error": "In our r²SCAN tests, work functions were 0.2 eV too low on average and up to 0.7 (37 faces of 16 crystals), and five elements' mean surface energies within 21% of measurement; compounds' are untested."}, "notes": ["The surface stress is rough: in our test on one face of a metal, it went from 0.8 to 1.9 N/m with the mesh and the thickness.", "The cut leaves half of one plane on each side, and a face that ends in a whole plane can have very different values.", "The cut breaks 25.3 Pd–Pd (2.74 to 3.21 Å), 14.5 Pd–Zn (2.74 to 2.80 Å) and 7.2 Pd–Se (2.55 Å) bonds per nm², for the two new faces together.", "The slab is bare and stoichiometric. A learned potential (PET-OMat) chose its cut and starting positions, from which r²SCAN relaxed it. A reconstruction may have been missed, and no other thickness was tried."], "structure": {"cell": {"a": 3.955, "c": 6.997}, "sites": [["Pd", "1a", 0, 0, 0], ["Pd", "4i", 0, 0.5, 0.2708], ["Zn", "1c", 0.5, 0.5, 0], ["Se", "1b", 0, 0, 0.5]], "relaxed_in": "r²SCAN", "starting_structure": "a calculated one from the Materials Project", "slab": {"atoms": 56, "thickness_A": 15.8, "surface_cell": {"a": 3.96, "b": 13.99, "gamma": 90.0}}}, "values": {"surface_energy_J_per_m2": 1.24, "work_function_eV": 4.75, "tensile_surface_stress_averaged_over_directions_N_per_m": 1.0, "outer_atoms_move_out_from_slab_middle_A": {"Pd": -0.11, "Zn": -0.3}}, "ground_state": {"method": "r²SCAN", "program": "dft", "energy_above_hull_meV_per_atom": 0, "magnetic_order": "none"}, "notes_on_the_results": {"notes": ["Another cut of this face gives 1.26 J/m², as the mean of its two sides."]}, "run_times": {"this_property": ["The learned potential PET-OMat, first guess at the structure, which DFT may not use (7 atoms): 13 s on 4 vCPUs (AMD EPYC).", "The learned potential PET-OMat, screening and relaxations of candidate slabs, 3 runs (at most 112 atoms): from 46 s (1 face) to 3.0 min (13 faces) on 16 vCPUs, summing to 4.6 min.", "r²SCAN relaxation in a fixed cell, 5 runs (cell with vacuum): from 23 s (28 atoms, 49 k-points, 4 steps) to 1.9 min (56 atoms, 30 k-points, 5 steps) on 16 vCPUs (AMD EPYC), summing to 5.7 min.", "r²SCAN single point, 8 runs: from 23 s (28 atoms, 100 k-points, cell with vacuum) to 1.9 min (56 atoms, 56 k-points, cell with vacuum) on 16 vCPUs (AMD EPYC), summing to 7.3 min.", "r²SCAN single point, 2 runs (7 atoms): 31 s (1,904 k-points) and 45 s (1,862 k-points) on 4 vCPUs (AMD EPYC).", "Together these used 4.8 vCPU-hours.", "These runs were for 5 cuts of its faces together."]}}